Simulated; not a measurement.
{"formula": "CeTcH4", "space_group": "Ama2", "property": "refractive index and optical absorption", "method": {"name": "r²SCAN by independent particles, moved to HSE06's gap, without excitons, local fields, phonons or spin–orbit coupling", "program": "dft", "known_error": "We have no test on magnets, and in our tests on 54 other crystals with direct gaps over 1.2 eV, it missed the refractive index measured below the gap by 3% on average."}, "notes": ["Spin–orbit coupling, which is left out, splits a partly filled f shell, and may change the gap and this spectrum markedly.", "The onsets share the error of HSE06's gap. We have no test on such magnets, and in our tests on 44 magnetic insulators of 3d metals HSE06 missed the measured gap by 0.7 eV on average.", "Coordinates of k are in the reciprocal axes of the conventional cell.", "The remaining notes are on the crystal's structure and ground state.", "r²SCAN leaves the 4f electron of trivalent Ce at the Fermi level, which can make an insulator a metal. A partly filled 4f shell has several states in r²SCAN, and a calculation can end in one that is up to 0.1 eV per atom above the lowest.", "Beside the open 4f shell of trivalent Ce, Eu or Yb, the gap in r²SCAN usually opens at the 4f levels, and was 4 to 8 times too narrow in our tests on five oxides.", "r²SCAN can choose the wrong magnetic order, or give one to a crystal that really has none."], "caution": "Some of these results are doubtful; see the notes after them.", "values": {"refractive_index_at_long_wavelengths": 2.98, "electronic_permittivity": 8.87, "refractive_index_at_589_nm": 3.74, "refractive_index_at_589_nm_by_polarisation": {"along a": 3.95, "along b": 3.34, "along c": 3.89}, "birefringence_at_long_wavelengths": 0.132, "birefringence_at_589_nm": 0.609, "abbe_number": null, "onset_of_direct_absorption_at_1_per_μm_eV": 2.11, "onset_above_band_gap_eV": 0.34, "onset_of_direct_absorption_at_10_per_μm_eV": 2.21, "direct_absorption_at_589_nm_per_μm": 0, "efficiency_of_an_ideal_solar_cell_0.5_μm_thick_by_direct_absorption_percent": 16.4}, "structure": {"cell": {"a": 5.176, "b": 12.366, "c": 3.737}, "sites": [["Ce", "4b", 0.25, 0.1325, 0], ["Tc", "4b", 0.25, 0.404, 0.0036], ["H", "4a", 0, 0, 0.5927], ["H", "4b", 0.25, 0.401, 0.5049], ["H", "8c", 0.0141, 0.3058, 0.9967]], "relaxed_in": "r²SCAN", "starting_structure": "a calculated one from the Alexandria database"}, "ground_state": {"method": "r²SCAN", "program": "dft", "energy_above_hull_meV_per_atom": 0, "magnetic_order": "antiferromagnetic"}, "notes_on_the_results": {"notes": ["Every transition is moved up by 1.83 eV, which makes the least direct gap 2.11 eV, as in HSE06. The band gap in HSE06 is 1.77 eV, and without phonons nothing is absorbed between the two.", "The transition across r²SCAN's least direct gap, at a point near k = (0.4, 0.5, 0.5), is weak: its Kane energy 2|p|²/m is 0.01 eV, as a mean over polarisations (0.03 along a, 0.00 along b and 0.00 along c). No transition at that point up to 3.0 eV higher has a mean Kane energy of 1 eV. But absorption is strong just above that gap, so the transition across the least direct gap doesn't describe the edge.", "Up to 9 eV, the mean ε₂, smoothed by 0.1 eV, has peaks of 3.8 at 2.3 eV, 3.8 at 2.8 eV, 14 at 4.6 eV and 9.3 at 7.6 eV.", "The mean index doesn't rise from 656 nm to 486, where it is 3.32 and 3.22, so it has no Abbe number.", "Sunlight (AM1.5G) offers 20.4 mA/cm² above the band gap of 1.77 eV, of which a film 500 nm thick on a mirror, with no reflection at its front, absorbs 12.2 by direct transitions. With only the radiative loss of a perfect absorber with that gap, a film's efficiency would be 16.4%. With so indirect a gap a real film also absorbs with a phonon's help, as silicon does, and could be far more efficient. That is as uncertain as the absorption near the edge.", "The shift exceeds the gap that it corrects, so the strength of the absorption near the edge is uncertain. Where that absorption is strong, the index is uncertain too, even at long wavelengths. In a magnet one shift for all transitions is crude, and those within an ion's own shell, which colour many such crystals, are missing. r²SCAN misplaces the f levels of Ce, so the transitions from or to them are unreliable.", "The remaining notes are on the crystal's structure and ground state.", "The crystal's relaxation began in space group Cmcm with 12 atoms in the primitive cell, and didn't keep that symmetry.", "Against the structure on which the magnetic orders were first compared, the lowest one's relaxation shifts atoms by up to 0.29 Å."]}, "run_times": {"this_property": ["HSE06 single point with band energies (12 atoms, 60 k-points, bands at 12 k-points, spin-polarised): 7.1 min on 16 vCPUs (Intel Xeon).", "r²SCAN single point with independent-particle optics, 2 runs (12 atoms, 300 k-points, spin-polarised): 49 s (1 k-point for the optics, 48 empty bands) and 2.2 min (64 empty bands, k·p interpolation between the k-points) on 16 vCPUs (AMD EPYC).", "Together these used 2.7 vCPU-hours."]}}